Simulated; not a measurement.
{"formula": "Ba8AuSb5", "space_group": "I-4", "property": "Mössbauer parameters", "of": {"nucleus": "121Sb"}, "method": {"name": "r²SCAN+rVV10", "program": "dft", "known_error": "In our tests its isomer shifts missed 16 measured ones by 0.5 mm/s on average, and its quadrupole couplings missed 83 measured ones of various elements, three of them Sb's, by 10% in the median."}, "notes": ["The parameters are for atoms at rest. Velocities are for the γ ray of 37.13 keV. The coupling is eQVzz, for the ground level's tabulated quadrupole moment Q of −543 mb (Stone, IAEA, INDC(NDS)-0833, 2021). A site's number counts its element's sites in the structure's order.", "The isomer shift is against InSb, from the density at the nucleus by a straight line that is fitted to the measured shifts of 16 sites. In our tests that line put InSb itself at +0.47 mm/s, and not at zero. How well it ranks similar crystals hasn't been tested.", "Spin–orbit coupling is left out, which can move the gradients at and beside Au and Sb. In our tests it moved some heavy elements' by next to nothing, and Bi's in Bi₂Se₃ by over half.", "Where the asymmetry is near 1, the signs and Vzz's axis say little.", "The remaining notes are on the crystal's structure and ground state.", "Without spin–orbit coupling, a narrow gap in r²SCAN+rVV10 of a compound of Sb, Te, Hg or Tl can be too wide as well as too narrow.", "With spin–orbit coupling a gap in r²SCAN+rVV10 is usually too narrow, so it needn't be nearer the real one than the gap without."], "values": {"sites": {"Sb1": {"isomer_shift_mm_per_s": 1.16, "quadrupole_coupling_mm_per_s": -2.25, "Vzz_1e21_V_per_m2": 5.14, "asymmetry": 0, "Vzz_axis": "along c"}, "Sb2": {"isomer_shift_mm_per_s": 1.1, "quadrupole_coupling_mm_per_s": 2.74, "Vzz_1e21_V_per_m2": -6.24, "asymmetry": 0.86, "Vzz_axis": "at 37° to its shortest bond (to Ba)"}}, "mean_isomer_shift_mm_per_s": 1.11}, "structure": {"cell": {"a": 10.411, "c": 10.387}, "sites": [["Ba", "8g", 0.0737, 0.1814, 0.3108], ["Ba", "8g", 0.0754, 0.3285, 0.9495], ["Au", "2a", 0, 0, 0], ["Sb", "2c", 0, 0.5, 0.25], ["Sb", "8g", 0.1285, 0.2518, 0.6286]], "relaxed_in": "r²SCAN+rVV10", "starting_structure": "a calculated one from the Alexandria database"}, "ground_state": {"method": "r²SCAN+rVV10", "program": "dft", "energy_above_hull_meV_per_atom": 0, "magnetic_order": "none"}, "notes_on_the_results": {"notes": ["By Löwdin's projections, Sb1's valence shell holds 1.52 s and 3.97 p electrons, of which the p orbital along the axis of Vzz holds 1.30 electrons, and the two across it 1.33 each on average; Sb2's valence shell holds 1.53 s and 3.96 p electrons, of which the p orbital along the axis of Vzz holds 1.34 electrons, and the two across it 1.31 each on average. These counts move charge from anions to cations, so they compare only between sites with like neighbours, and to about 0.03 electron. In our tests an imbalance of under 0.2 electron followed the gradient poorly. In a few test crystals an s electron was worth about −19 mm/s of shift, and a p electron +1."]}, "run_times": {"this_property": ["r²SCAN+rVV10 single point with electric field gradients (14 atoms, 4×4×4 k-mesh): 33 s on 4 vCPUs (AMD EPYC).", "r²SCAN+rVV10 single point (14 atoms, 4×4×4 k-mesh): 43 s on 4 vCPUs (AMD EPYC).", "Together these used 5.1 vCPU-minutes."]}}